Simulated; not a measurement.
{"formula": "Ag2HgGeTe2S2", "space_group": "C2", "property": "point defect", "of": {"defect": "Sr on Ag's site"}, "method": {"name": "r²SCAN+rVV10 supercell at one k-point, searched from several starting structures in PBEsol, corrected for its size, and set against HSE06's band edges", "program": "VASP 6.6.1, with our DFT code for the band edges and the permittivity, and pydefect 0.10.1 for the correction", "known_error": "Twenty donors' levels were 0.15 eV from measured ones on average, but the seven deeper than 0.1 eV were 0.4 off and the worst 1.4; formation energies were 0.5 eV off for Schottky and Frenkel pairs, nearly all in halides, and a like calculation of neutral oxygen vacancies was 0.8 eV off."}, "notes": ["Only the nearest neighbours are listed, so longer bonds may be left out.", "The remaining notes are on the crystal's structure and ground state.", "r²SCAN+rVV10 puts Cu's and Ag's filled d levels too high, so such a compound's gap is typically 0.6 to 1.1 eV too narrow, and can close.", "With spin–orbit coupling a gap in r²SCAN+rVV10 is usually too narrow, so it needn't be nearer the real one than the gap without."], "caution": "Some of these results are doubtful; see the notes after them.", "structure": {"cell": {"a": 13.286, "b": 5.929, "c": 5.912, "beta": 114.69}, "sites": [["Ag", "4c", 0.245, 0, 0.3191], ["Hg", "2a", 0, 0.4226, 0], ["Ge", "2b", 0, 0.9197, 0.5], ["Te", "4c", 0.139, 0.1829, 0.8427], ["S", "4c", 0.1063, 0.7268, 0.3582]], "relaxed_in": "r²SCAN+rVV10", "starting_structure": "a calculated one from the Open Quantum Materials Database"}, "values": {"stable_charges": null, "transition_levels": null, "formation_energy_with_fermi_level_at_valence_band_top_eV": null, "formation_energy_with_fermi_level_in_mid_gap_eV": null}, "ground_state": {"method": "r²SCAN+rVV10", "program": "our DFT code", "energy_above_hull_meV_per_atom": 47, "magnetic_order": "none"}, "notes_on_the_results": {"notes": ["Charges from +1 to −1 were calculated, in a supercell of 48 atoms whose images lie 11.2 Å apart. There, at one mean-value k-point, away from Γ, VASP relaxed ten defect structures with PBEsol, and then, with r²SCAN+rVV10, the best at each charge that the defect held. A relaxation stops, often at its first step in the second functional, once it is predicted to gain under 4 meV more in the first or 8 meV in the second, and that gain is counted. One that runs out of steps may have up to 50 meV left. The size correction (after Kumagai and Oba) uses a static permittivity of 12.4 to 16.5 by axis, from our DFT code's perturbation theory with r²SCAN. That functional gives this crystal a direct gap of only 0.45 eV, so the permittivity is a rough one, from a coarse k-mesh that avoids the points of high symmetry.", "The band edges are HSE06's, by our DFT code, 0.9 eV apart. Aligned by the mean electrostatic potential, HSE06's valence-band top lies 0.31 eV below r²SCAN+rVV10's, and its conduction-band bottom 0.15 eV above r²SCAN+rVV10's, whose gap is 0.40 eV with the supercell's settings. These values leave out spin–orbit coupling, which narrows the ground state's gap by 0.11 eV. Unless it is said below, a deep level stays put while those edges move, so its depth changes by that edge's shift.", "The defect's levels aren't settled, since at a charge of −1 the whole cell rearranged. Started from the same rearrangement, the perfect supercell gains nothing that matters in PBEsol, so the rearrangement is the defect's own, and reaches too far for this cell.", "The study goes on without counting those runs of the defect, so none of the numbers below is settled. That leaves no calculated state at a charge of −1, though one there may be stable. It may lie far lower, so any formation energy below may be far too high, and any charge beyond those that were calculated is a guess. As the Fermi level rises through the gap, the defect's charge goes from +1 to 0. (+1/0) is shallow: no deeper state of its electron was found, and a hydrogen-like model with a calculated band mass of 0.13 free-electron masses binds it by under 0.01 eV.", "At a charge of +1, it has 2 S at 2.82 Å, 3 Te at 3.22 to 3.53 Å and 1 Ag at 3.39 Å, where Ag had 2 S at 2.49 to 2.53 Å and 2 Te at 2.79 to 2.84 Å, and lies 0.5 Å off the site.", "Formation energy, not settled: 1.29 eV with the Fermi level in mid-gap (0.86 eV at the valence-band top and 1.71 eV at the conduction-band bottom), under the conditions of growth that favour the defect most, with chemical potentials, counted from the elements at 0 K, of −4.69 eV for Sr and −0.06 eV for Ag, in equilibrium with solid Ag₂Te from the Materials Project, solid GeS₂ from the Materials Project, solid HgTe from the Materials Project, solid Hg₂GeTe₄ (structure by analogy) and solid Sr₂Ge₂S₅ (structure by analogy). These energies put the crystal 47 meV per atom above its competing phases of other formulas, so it is taken as level with them, which narrows the chemical potentials' range or fixes them.", "At a charge of −1 at least one starting structure didn't settle, or rearranged the whole cell, and is left out.", "These further numbers aren't settled. A state at a charge of −1 isn't counted, since the whole cell rearranged. If it is counted, then by r²SCAN+rVV10's own states, at +1 and −1, the uncounted state at a charge of −1 misses being stable by 0.39 eV."]}, "run_times": {"this_property": ["Our DFT code, r²SCAN single point, 2 runs (8 atoms): 6 s (48 k-points) and 11 s (200 k-points) on 4 vCPUs.", "Our DFT code, r²SCAN single point with band energies, 4 runs (8 atoms): from 11 s (120 k-points, bands at 10 k-points) to 35 s (120 k-points, bands at 179 k-points) on 4 vCPUs (Intel Xeon), summing to 83 s.", "Our DFT code, HSE06 single point with band energies (8 atoms, 75 k-points, bands at 3 k-points): 81 s on 16 vCPUs (AMD EPYC).", "Our DFT code, HSE06 single point (8 atoms, 75 k-points): 70 s on 16 vCPUs (AMD EPYC).", "Our DFT code, r²SCAN DFPT permittivity and Born charges with their ground state (8 atoms, 42 k-points): 4.3 min on 4 vCPUs (Intel Xeon 6975P-C).", "Our DFT code, r²SCAN DFPT Γ-point phonons with their ground state (8 atoms, 42 k-points): 33 min on 4 vCPUs (Intel Xeon 6975P-C).", "pydefect, finite-size charge corrections, 12 runs: 2 to 4 s each on 4 vCPUs (AMD EPYC), summing to 32 s.", "Its runs, timed or not, include those on the perfect crystal, and any on an element, but not those behind its hull of competing phases."]}}